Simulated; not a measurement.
{"formula": "Mg2Rh2P", "space_group": "P4/mbm", "property": "relaxed structure and formation energy", "method": {"name": "r²SCAN", "program": "dft", "known_error": "On compounds other than oxides and halides in our tests, it missed measured formation enthalpies by 0.06 eV per atom and volumes by 1.6% on average. Its competing phases and elements may have used any of our builds. Put on one zero, their energies agreed within 0.13 meV per atom in nine of ten, but about one magnetic run in fifty ended in another state."}, "notes": ["A learned potential took the relaxation's first steps, and DFT finished it. No distortion of lower symmetry was looked for, except any that an order of spins or orbitals brings, so the crystal may be unstable against one.", "The hull is built from a list of measured and predicted phases of these elements, in the same method. Most of those were relaxed by a learned potential and then loosely by DFT, which in a few left the potential's cell as it was.", "In our tests the cohesive energies of 22 transition metals missed by 0.4 eV per atom on average, and a compound carries its elements' errors in proportion.", "The states at the Fermi level are averaged over about 0.1 eV.", "The formation energy is relative to hcp Mg, fcc Rh and black P (measured enthalpies usually start from red P or else from white P, which lies higher).", "Our list of phases has no other structure of this formula, so none was compared."], "structure": {"cell": {"a": 6.053, "c": 4.291}, "sites": [["Mg", "4g", 0.1625, 0.6625, 0], ["Rh", "4h", 0.3412, 0.8412, 0.5], ["P", "2b", 0, 0, 0.5]], "relaxed_in": "r²SCAN", "before_relaxation": {"source": "a calculated one from the Alexandria database", "space_group": "P4/mbm", "cell": {"a": 6.109, "c": 4.307}, "sites": [["Mg", "4g", 0.1624, 0.6624, 0], ["Rh", "4h", 0.3409, 0.8409, 0.5], ["P", "2b", 0, 0, 0.5]]}}, "values": {"formation_energy_eV_per_atom": -0.665, "energy_above_hull_meV_per_atom": 67, "cohesive_energy_eV_per_atom": 4.2, "band_gap_eV": 0.0, "states_at_fermi_level_per_eV_per_atom": 0.4, "unenhanced_sommerfeld_coefficient_mJ_per_K2_per_mol_of_atoms": 0.95, "density_g_per_cm3": 6.03, "volume_Å3_per_atom": 15.72, "magnetic_order": "none", "dimensions_of_bonding": 3, "is_polar": false, "nearest_neighbours_Å": {"Rh–P": 2.28, "Mg–Rh": 2.64}, "neighbours": {"Mg": "6 Rh (2 at 2.64 and 4 at 2.90 Å), 5 Mg (1 at 2.78 and 4 at 3.21 Å) and 4 P at 3.12 Å", "Rh": "2 P at 2.28 Å (140° apart), 6 Mg (2 at 2.64 and 4 at 2.90 Å) and 1 Rh at 2.72 Å", "P": "4 Rh at 2.28 Å and 8 Mg at 3.12 Å"}, "lowest_mixture_of_other_formulas": [{"formula": "Mg4Rh4P3", "space_group": "C2/c", "share_of_atoms": 0.647, "formation_energy_eV_per_atom": -0.817, "structure_is_from": "our own calculations"}, {"formula": "Mg5Rh6P", "space_group": "Immm", "share_of_atoms": 0.282, "formation_energy_eV_per_atom": -0.612, "structure_is_from": "Alexandria"}, {"formula": "Mg2Rh", "space_group": "I4/mmm", "share_of_atoms": 0.071, "formation_energy_eV_per_atom": -0.429, "structure_is_from": "the Materials Project"}], "energy_above_that_mixture_meV_per_atom": 67}, "notes_on_the_results": {"notes": ["Through its 4 P, Mg shares edges with 8 Mg, and corners with 12 Mg (Mg–P–Mg 118 to 180°). That count leaves out Rh.", "No lower state came from starting with parallel spins."]}, "run_times": {"relaxation_and_ground_state": ["The learned potential PET-MAD, first guess at the structure, which DFT may not use (10 atoms): 18 s on 4 vCPUs (AMD EPYC).", "r²SCAN single point, 5 runs (10 atoms): from 7 s (200 k-points, light settings) to 13 s (200 k-points, spin-polarised, light settings) on 4 vCPUs (AMD EPYC), summing to 51 s.", "r²SCAN relaxation (10 atoms, 216 k-points, 5 steps): 15 s on 4 vCPUs (AMD EPYC).", "r²SCAN relaxation (10 atoms, 512 k-points, 4 steps): 10 s on 16 vCPUs (AMD EPYC).", "r²SCAN single point with band energies (10 atoms, 300 k-points, bands at 153 k-points): 6 s on 16 vCPUs (AMD EPYC).", "Together these used 9.9 vCPU-minutes."]}}